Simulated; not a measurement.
{"formula": "WFeB2", "space_group": "Pnma", "property": "a calculation that gave no result", "of": {"calculation": "magnetocrystalline anisotropy", "settings": {"functional": "r2SCAN", "self-consistent": false}}, "method": {"name": "magnetocrystalline anisotropy, for the crystal as relaxed in r²SCAN", "program": "dft"}, "notes": ["The remaining notes are on the crystal's structure and ground state.", "r²SCAN puts the magnetic metals Cr, Fe and Co too low in energy beside many of their compounds, so one that has been made can seem unstable, most of all where that element is among its competing phases.", "r²SCAN can give a metal moments that are too large, or that the real one lacks, and can choose the wrong order."], "structure": {"cell": {"a": 6.062, "b": 3.008, "c": 8.111}, "sites": [["W", "4c", 0.1322, 0.25, 0.124], ["Fe", "4c", 0.4904, 0.25, 0.8861], ["B", "4c", 0.1619, 0.25, 0.8267], ["B", "4c", 0.2465, 0.25, 0.4202]], "relaxed_in": "r²SCAN", "starting_structure": "a calculated one from the Alexandria database"}, "ground_state": {"method": "r²SCAN", "program": "dft", "energy_above_hull_meV_per_atom": 95, "magnetic_order": "antiferromagnetic"}, "notes_on_the_results": {"notes": ["The anisotropy is not settled, since spin–orbit coupling cants the spins or mixes the levels too strongly for second variation to hold. Second variation gives K = 6.45 MJ/m³, which isn't given as a value. Spin–orbit coupling is added to the collinear state by second variation. In r²SCAN the spin moments within atomic spheres are Fe ±1.84 μB. The finest k-mesh has 9,720 points, with 90 empty bands and a smearing of 0.1 eV."]}, "run_times": {"this_calculation": ["r²SCAN single point with force-theorem magnetic anisotropy, 2 runs (16 atoms, 360 k-points, spin-polarised): 2.2 min and 5.8 min (2,880-point k-mesh for the non-self-consistent bands) on 16 vCPUs (Intel Xeon).", "r²SCAN single point with force-theorem magnetic anisotropy (16 atoms, 360 k-points, 9,720-point k-mesh for the non-self-consistent bands, spin-polarised): 9.0 min on 32 vCPUs (Intel Xeon).", "pymatgen, Ewald sums of magnetic dipoles: 1 s on 4 vCPUs (Intel Xeon).", "Together these used 6.9 vCPU-hours."]}}